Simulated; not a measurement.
{"formula": "MgSnP2", "space_group": "I-42d", "property": "point defect", "of": {"defect": "C on P's site"}, "method": {"name": "HSE06 supercell at one k-point, with the atoms held where r²SCAN left them after a search in PBEsol, and corrected for its size", "program": "VASP 6.6.1, with our DFT code for the band gap and the permittivities, and pydefect 0.10.1 for the correction", "known_error": "Only two deep acceptors' levels were checked, which were 0.06 and 0.13 eV deeper than measured; it binds localised holes less deeply than our study in r²SCAN, by up to 2 eV in the widest gaps."}, "notes": ["Charges from +3 to −1 were calculated, in a supercell of 48 atoms whose images lie 11.0 Å apart. There, at one mean-value k-point, away from Γ, VASP relaxed 18 defect structures with PBEsol, and then, with r²SCAN, the best at each charge that the defect held. A relaxation stops, often at its first step in the second functional, once it is predicted to gain under 4 meV more in the first or 8 meV in the second, and that gain is counted. One that runs out of steps may have up to 50 meV left. The size correction (after Kumagai and Oba) uses a static permittivity of 10.4 to 11.1 by axis.", "Only the nearest neighbours are listed, so longer bonds may be left out.", "The remaining notes are on the crystal's structure and ground state.", "The gap in r²SCAN is typically 20 to 30% too narrow, by our tests."], "structure": {"cell": {"a": 5.901, "c": 11.496}, "sites": [["Mg", "4a", 0, 0, 0], ["Sn", "4b", 0, 0, 0.5], ["P", "8d", 0.2537, 0.25, 0.125]], "relaxed_in": "r²SCAN", "starting_structure": "a calculated one from the Materials Project"}, "values": {"host_band_gap_eV": 2.09, "stable_charges": [0, -1], "further_charges_may_be_stable": true, "transition_levels": [{"charges": "0/-1", "above_valence_band_eV": 0.35, "below_conduction_band_eV": 1.75}]}, "ground_state": {"method": "r²SCAN", "program": "our DFT code", "energy_above_hull_meV_per_atom": 0, "magnetic_order": "none"}, "notes_on_the_results": {"notes": ["VASP then ran HSE06 on two of the defect's structures and on the perfect cell, with the atoms held. Those are the states that were stable in r²SCAN or might become so, and the hybrid hasn't tested any other charge. The valence-band top is the perfect cell's highest level, moved by r²SCAN's step from its k-point to the true top, and the gap of 2.1 eV is HSE06's by our DFT code. These values leave out spin–orbit coupling, which hardly changes the ground state's gap.", "As the Fermi level rises through the gap, the defect's charge goes from 0 to −1. (0/−1) lies 0.35 eV above the valence-band top and 1.75 eV below the conduction-band bottom. No positive state was found to be stable in the gap (but no starting structure put a second hole into the first one's distortion).", "Counting from the valence-band top, the study from r²SCAN's energies, in the same gap, has (0/−1) at 0.34 eV. That study's energy at a charge of 0 isn't plain r²SCAN's, whose self-interaction tends to spread a carrier. The trapped hole's energy is taken from its orbital, as calculated in the same structure without that carrier.", "At a charge of −1, it has 2 Sn at 2.16 Å and 2 Mg at 2.19 Å, where P had 2 Sn at 2.52 Å and 2 Mg at 2.55 Å. At a charge of 0, with one unpaired electron and 59% of the atoms' spin on one C, it has 2 Sn at 2.20 Å and 2 Mg at 2.27 to 2.37 Å, where P had 2 Sn at 2.52 Å and 2 Mg at 2.55 Å.", "With self-interaction taken out, the study in r²SCAN traps a hole 0.34 eV from the valence-band top, at a charge of 0. Methods can differ by half an eV or more on such a carrier, even on one structure."]}, "run_times": {"this_property": ["Our DFT code, r²SCAN single point (8 atoms, 75 k-points): 9 s on 4 vCPUs (Intel Xeon Platinum 8488C).", "Our DFT code, HSE06 single point with band energies (8 atoms, 75 k-points, bands at 3 k-points): 26 s on 16 vCPUs (AMD EPYC).", "Our DFT code, r²SCAN single point with band energies (8 atoms, 5×5×5 k-mesh, bands at 4 k-points): 4 s on 4 vCPUs (AMD EPYC 9R45).", "Our DFT code, r²SCAN DFPT Γ-point phonons, permittivity and Born charges with their ground state (8 atoms, 75 k-points, 7×7×7 k-mesh for the density and further k-points of its own for the field's response): 73 s on 4 vCPUs (Intel Xeon 6975P-C).", "pydefect, finite-size charge corrections, 25 runs: 2 to 3 s each on 4 vCPUs, summing to 57 s.", "Its runs, timed or not, include those on the perfect crystal, and the semilocal search for the defect's structures."]}}